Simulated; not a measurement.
{"formula": "(NH4)2ReBr6", "space_group": "Fm-3m", "property": "magnetic ground state among collinear orders", "method": {"name": "r²SCAN+rVV10", "program": "dft", "known_error": "On insulators without a U in our tests, it told rightly whether a magnet has a net moment or is an antiferromagnet in 124 of 135, missed measured ordered moments by 0.4 μB on average, and gave an order to 9 of 22 that really have none. Its competing phases and elements may have used any of our builds. Put on one zero, their energies agreed within 0.13 meV per atom in nine of ten, but about one magnetic run in fifty ended in another state."}, "notes": ["The moments are spins alone, and a site's is that within a sphere whose radius is about 0.4 of its atom's shortest bond. That holds only a third to three quarters of a 4d or 5d ion's spin.", "The values with spin–orbit coupling rest on a further run, with no atom moved and the spins started along c. All the others leave it out.", "Without a U, the gap in r²SCAN+rVV10 of a compound with moments on an open d shell can be several times too narrow.", "The magnetic orders were compared without spin–orbit coupling, which is strong on Re, and can change which is lowest."], "caution": "Some of these results are doubtful; see the notes after them.", "structure": {"cell": {"a": 10.329}, "sites": [["N", "8c", 0.25, 0.25, 0.25], ["H", "32f", 0.3074, 0.3074, 0.3074], ["Re", "4a", 0, 0, 0], ["Br", "24e", 0.2434, 0, 0]], "relaxed_in": "r²SCAN+rVV10", "starting_structure": "a measured one from the Crystallography Open Database"}, "values": {"magnetic_order": "antiferromagnetic", "kind_of_order_is_decided_in_this_method": true, "net_moment_μB_per_formula_unit": 0.0, "site_moments_μB": {"Re": [1.96, -1.96], "Br": [0.03, -0.03]}, "with_spin_orbit": {"sizes_of_spin_moments_μB": {"Re": 1.91}}, "without_it_on_the_same_k_points": {"sizes_of_spin_moments_μB": {"Re": 1.96}}, "list_of_orders": [{"order": "the ground state's order (spins opposed in 2/3 of the Re–Re pairs at 7.31 Å)", "energy_meV_per_magnetic_atom": -21}, {"order": "spins opposed in half of the Re–Re pairs at 7.31 Å", "energy_meV_per_magnetic_atom": -16.0}, {"order": "parallel spins", "energy_meV_per_magnetic_atom": 0}, {"order": "no moments", "energy_meV_per_magnetic_atom": 1221}]}, "ground_state": {"method": "r²SCAN+rVV10", "program": "dft", "energy_above_hull_meV_per_atom": 0}, "notes_on_the_results": {"notes": ["By their coarse meshes of k-points, the list's energies can be several meV off.", "Spins are opposed in 2/3 of the Re–Re pairs at 7.30 Å and in none at 10.33 Å. The spins form alternating (100) layers, 5.2 Å apart. With its spins parallel, the net moment is 3.00 μB per formula unit, which counts the spin outside the spheres too.", "This is the lowest state found from four collinear starts. The list's distances and energies, per Re, are from rougher runs with fewer k-points, on the structure relaxed from parallel spins. With the two compared states relaxed and with the full k-points, this state lies 21 meV per Re below parallel spins. In the list, the state at +1221 is a metal.", "In its magnetic order, a distortion strains the crystal by up to 0.2%, which is averaged out in the structure that is given."]}}